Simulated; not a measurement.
{"formula": "W2SeS3", "space_group": "Pm", "property": "point defect", "of": {"defect": "V on W's site", "site": ["W", "1b", 0.4943, 0.5, 0.9994]}, "method": {"name": "r²SCAN+rVV10 supercell at one k-point, searched from several starting structures in PBEsol, corrected for its size, and set against HSE06's band edges", "program": "VASP 6.6.1, with our DFT code for the band edges and the permittivity, and pydefect 0.10.1 for the correction", "known_error": "Twenty-nine levels of Ti to Cu, nearly all in tetrahedral semiconductors, were 0.2 eV from measured ones on average, but both in gaps of over 3.5 eV were 0.8 too high; formation energies were 0.5 eV off for Schottky and Frenkel pairs, nearly all in halides, and a like calculation of neutral oxygen vacancies was 0.8 eV off."}, "notes": ["Charges from +1 to −1 were calculated, in a supercell of 48 atoms whose images lie 9.7 Å apart. There, at one mean-value k-point, away from Γ, VASP relaxed 13 defect structures with PBEsol, and then, with r²SCAN+rVV10, the best at each charge that the defect held. A relaxation stops, often at its first step in the second functional, once it is predicted to gain under 4 meV more in the first or 8 meV in the second, and that gain is counted. One that runs out of steps may have up to 50 meV left. The size correction (after Kumagai and Oba) uses a static permittivity of 5.7 to 13.7 by axis. Of two sites it is on the one that is lowest at a charge of +1, by 0.01 eV in PBEsol. Its other charges were started only there, and on another site its levels may differ.", "Where V has a partly filled d or f shell, its levels are less sure, since r²SCAN misplaces such a shell.", "Only the nearest neighbours are listed, so longer bonds may be left out.", "The remaining notes are on the crystal's structure and ground state.", "The gap in r²SCAN+rVV10 is typically 20 to 30% too narrow, by our tests.", "With spin–orbit coupling a gap in r²SCAN+rVV10 is usually too narrow, so it needn't be nearer the real one than the gap without."], "caution": "Some of these results are doubtful; see the notes after them.", "values": {"host_band_gap_eV": 1.54, "stable_charges": [0, -1], "transition_levels": [{"charges": "0/-1", "above_valence_band_eV": 0.1, "below_conduction_band_eV": 1.44, "kind": "shallow acceptor"}], "formation_energy_with_fermi_level_at_valence_band_top_eV": {"0": 0.44, "-1": 0.53}, "formation_energy_with_fermi_level_in_mid_gap_eV": -0.24, "growth_for_these_energies": {"favours_the_defect": "most", "chemical_potentials_from_elements_at_0_K_eV": {"V": -2.55, "W": -1.82}, "in_equilibrium_with": ["solid WS₂ from the Materials Project", "solid V₅Se₈ from the Materials Project", "solid V₂Se₉ from the Materials Project"]}}, "structure": {"cell": {"a": 5.544, "b": 3.204, "c": 7.343, "beta": 120.31}, "sites": [["W", "1a", 0, 0, 0], ["W", "1b", 0.4943, 0.5, 0.9994], ["Se", "1a", 0.8442, 0, 0.2696], ["S", "1a", 0.5032, 0, 0.758], ["S", "1b", -0.0016, 0.5, 0.7539], ["S", "1b", 0.3274, 0.5, 0.2443]], "relaxed_in": "r²SCAN+rVV10", "starting_structure": "a calculated one from the Open Quantum Materials Database"}, "ground_state": {"method": "r²SCAN+rVV10", "program": "our DFT code", "energy_above_hull_meV_per_atom": 3, "magnetic_order": "none"}, "notes_on_the_results": {"notes": ["Aligned by the mean electrostatic potential, HSE06's valence-band top lies 0.22 eV below r²SCAN+rVV10's, and its conduction-band bottom 0.18 eV above r²SCAN+rVV10's, whose gap is 1.13 eV with the supercell's settings. These values leave out spin–orbit coupling, which narrows the ground state's gap by 0.13 eV. Unless it is said below, a deep level stays put while those edges move, so its depth changes by that edge's shift.", "The level (0/−1) is shallow: no deeper state of its hole was found by a search that began in PBEsol, and a hydrogen-like model with a calculated band mass of 0.73 free-electron masses binds it by roughly 0.095 eV.", "At a charge of −1, it has 4 S at 2.36 Å and 2 Se at 2.47 Å, where W had 4 S at 2.41 Å and 2 Se at 2.53 Å.", "These energies put the crystal 3 meV per atom above its competing phases of other formulas, which is within the functional's error, so it is taken as level with them, which narrows the chemical potentials' range or fixes them.", "With the Fermi level at the valence-band top, the formation energy is 1.10 eV at a charge of +1. By these runs that charge is never stable, and in a larger cell the defect may not keep it.", "With the Fermi level less than 1.00 eV below the conduction-band bottom its energy is below zero, so it would form until it had pushed the Fermi level back.", "The remaining notes are on the crystal's structure and ground state.", "The crystal's relaxation moved far from the starting structure."]}, "run_times": {"this_property": ["Our DFT code, r²SCAN single point, 2 runs (6 atoms): 7 s (72 k-points) and 13 s (320 k-points) on 4 vCPUs (AMD EPYC).", "Our DFT code, r²SCAN single point with band energies, 3 runs (6 atoms): from 6 s (180 k-points, bands at 4 k-points) to 18 s (72 k-points, bands at 165 k-points) on 4 vCPUs (AMD EPYC), summing to 33 s.", "Our DFT code, HSE06 single point with band energies (6 atoms, 144 k-points, bands at 3 k-points): 67 s on 16 vCPUs (AMD EPYC).", "Our DFT code, r²SCAN DFPT Γ-point phonons, permittivity and Born charges with their ground state (6 atoms, 140 k-points, further k-points of its own for the field's response): 30 s on 16 vCPUs (AMD EPYC).", "pydefect, finite-size charge corrections, 13 runs: 1 to 3 s each on 4 vCPUs (AMD EPYC), summing to 28 s.", "Its runs, timed or not, include those on the perfect crystal, and any on an element, but not those behind its hull of competing phases."]}}